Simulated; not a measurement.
{"material": "amorphous HfO₂", "defect": "O vacancy", "method": "These results are calculated by density functional theory, in the hybrid HSE06 unless a key names another functional. The film is modelled by 6 periodic cells, with no surface, which were chosen from 12 for a low energy and a wide gap. First the learned potential PET-MAD-S 1.6 quenched them from the melt at about 70 K/ps, with springs to keep hot anions from pairing. r²SCAN then aged each by keeping whichever of over 100 local disturbances lowered it, and r²SCAN+rVV10 relaxed it to zero stress. Plain r²SCAN then relaxed its atoms once more. Each site is a random O atom of a cell. The film only relaxes about the defect, and isn't melted or annealed with it. The search can move the defect by a bond or more, and to another place at each charge. Our plane-wave PAW DFT code relaxed each charge at fixed volume and spin, first in r²SCAN (500 eV) from distorted starts and from the neighbouring charges' structures, and then in HSE06 (450 eV) from the best of those, at Γ. Spin–orbit coupling and zero-point motion are left out. Charged cells have Kumagai and Oba's correction, and vertical levels that of Gake et al., both in our own code, with the film's dielectric constants from perturbation theory in r²SCAN, at Γ in one to three of its cells.", "known_error": "In our tests, mostly on vacancies, H and main-group guests in oxides and nitrides, a site's thermodynamic level in HSE06 moved by 0.05 eV in VASP at the same structures (root mean square), by 0.2 in a cell four times as large, and by 0.2 with 60% more starts, which moved a mean of six sites by 0.1. Most hardly moved, and a few by 1 eV or more. Those starts moved HSE06's vertical levels by 0.4 eV, and formation energies in both HSE06 and r²SCAN by 0.2, apart from two sites in Si₃N₄. Where we compared them, HSE06's gaps of such cells lay from about 1.5 eV under measured ones (SiO₂ and AlN) to about 1 over (Nb₂O₅), so whether a level near an edge is in a real film's gap isn't settled.", "check_against_measurements": "In HSE06, eleven vertical levels in amorphous oxides were 0.9 eV from measured absorption, photoemission and detrapping energies (root mean square), which misses our bar of 0.6, though an absorption also has the attraction that these leave out. The error in a change was 1.2 eV, against 2.1 for predicting none. HSE06's thermodynamic levels in two silicate glasses failed against redox potentials in melts: under 80% of pairs were in order, and changes were worse than predicting none. A melt compensates each charge and these cells don't, and the errors follow the defect's charge, by about 1 eV for each unit.", "definitions": "A level is the Fermi level at which two relaxed charges are equal in energy, whatever barrier lies between them. A vertical level keeps the atoms of its first charge, and has no attraction between electron and hole. Each method's edges are its own highest filled and lowest empty levels of the same cell with nothing added. They can be tail states, and they and the film's own traps can lie on the miscoordinated atoms that a fast quench leaves. U is the level at which a charge gains an electron less that at which it loses one. It is given only at sites where every carrier is on or beside the defect, so its mean needn't be the difference of the mean levels. A carrier counts as spread if under about half of it lies in a sphere of 15 atoms' volume. So small a cell can't hold a shallow, hydrogen-like state. A state with no unpaired electron is spin-restricted. Each method has its own state of each charge, which is the lowest that it found, except that one with a spread carrier has to be 0.7 eV lower to count, and one with a carrier trapped elsewhere 0.5 eV. Charges that weren't tried can be lower, as the film itself can trap further carriers. A bond is any contact within 0.45 Å of the covalent radii's sum that no third atom bridges at over 80°. Formation energies have the Fermi level at the method's own valence edge, and exchange atoms with O₂ molecules. They leave out what the glass itself gained, where undoing the defect shows a gain. That as first relaxed is of the vacancy where it was made, with no search. An atom's spin or share is that in its Voronoi cell.", "charges_tried": ["+2", "+1", "0", "−1", "−2"], "site": "10 of 12", "place_angstrom": [1.08, 9.51, 1.84], "bonds_of_the_O_that_was_there_in_r2scan": "Hf at 1.99, Hf at 2.12, Hf at 2.13 Å", "the_host_cells_atoms_by_number_of_bonds_in_r2scan": {"Hf": {"5": 1, "6": 12, "7": 23}, "O": {"2": 1, "3": 48, "4": 23}}, "structure_before_relaxing_made_from_the_r2scan_host": {"lattice_angstrom": [[10.731, 0.354, -0.204], [0.352, 11.184, -0.263], [-0.196, -0.263, 11.079]], "positions_angstrom": {"Hf1": [8.15, 4.39, 10.36], "Hf2": [6.52, 8.17, 0.96], "Hf3": [5.05, 9.75, 4.28], "Hf4": [5.68, 4.62, 1.51], "Hf5": [9.13, 2.59, 6.93], "Hf6": [9.93, 0.0, 9.22], "Hf7": [9.82, 0.9, 3.98], "Hf8": [9.76, 9.43, 1.29], "Hf9": [4.0, 7.22, 2.78], "Hf10": [4.37, 0.43, 7.4], "Hf11": [1.1, 4.89, 3.71], "Hf12": [6.21, 9.71, 9.57], "Hf13": [2.88, 9.16, 7.96], "Hf14": [6.88, 1.65, 9.15], "Hf15": [8.8, 4.62, 2.67], "Hf16": [0.75, 5.02, 8.54], "Hf17": [2.84, 2.95, 1.49], "Hf18": [4.22, 3.53, 9.6], "Hf19": [8.93, 1.56, 1.19], "Hf20": [5.09, 0.73, 1.25], "Hf21": [7.72, 10.66, 6.11], "Hf22": [0.79, 6.07, 0.69], "Hf23": [3.02, 6.62, 5.92], "Hf24": [1.5, 8.84, 3.81], "Hf25": [3.48, 6.77, 10.52], "Hf26": [1.32, 0.41, 6.57], "Hf27": [8.81, 7.66, 9.38], "Hf28": [3.44, 3.35, 5.3], "Hf29": [8.58, 8.11, 4.08], "Hf30": [6.67, 1.88, 3.67], "Hf31": [6.2, 4.93, 4.94], "Hf32": [9.03, 5.56, 6.01], "Hf33": [1.25, 0.03, 1.23], "Hf34": [10.7, 8.42, 6.75], "Hf35": [1.67, 1.64, 9.66], "Hf36": [5.88, 6.75, 8.15], "O37": [5.63, 9.95, 0.49], "O38": [5.1, 6.67, 1.01], "O39": [7.47, 6.11, 9.5], "O40": [10.81, 1.42, 2.28], "O41": [2.19, 3.48, 8.79], "O42": [7.95, 0.95, 5.09], "O43": [9.07, 11.05, 2.36], "O44": [10.54, 1.93, 5.62], "O45": [8.76, 2.49, 3.21], "O46": [7.03, 6.04, 6.59], "O47": [2.13, 6.72, 3.82], "O48": [0.91, 9.97, 7.49], "O49": [4.83, 2.74, 2.04], "O50": [7.5, 5.55, 1.09], "O51": [7.88, 6.13, 4.14], "O52": [3.53, 10.28, 5.97], "O53": [2.49, 0.38, 8.3], "O54": [5.38, 7.78, 9.98], "O55": [5.5, 0.1, 5.78], "O56": [1.67, 4.58, 1.75], "O57": [1.22, 2.21, 0.44], "O58": [6.34, -0.13, 8.14], "O59": [2.55, 7.16, 1.2], "O60": [5.06, 2.26, 8.2], "O61": [8.18, 8.28, 2.1], "O62": [4.12, 7.58, 7.42], "O63": [6.98, 1.55, 1.65], "O64": [10.22, 4.3, 7.11], "O65": [2.44, 3.2, 3.6], "O66": [2.91, 1.73, 6.24], "O67": [9.73, 9.28, 8.5], "O68": [1.78, 5.71, 10.11], "O69": [10.23, 11.03, 0.0], "O70": [3.05, 0.75, 1.72], "O71": [9.72, 6.76, 7.74], "O72": [7.91, 3.78, 5.74], "O73": [10.1, 5.19, 10.02], "O74": [3.5, 1.85, 10.62], "O75": [8.49, 0.78, 7.7], "O76": [9.36, 9.54, 5.64], "O77": [4.84, 5.41, 3.28], "O78": [4.58, 10.01, 8.48], "O79": [1.73, 8.3, 5.84], "O80": [1.09, 10.66, 4.57], "O81": [3.34, 9.27, 3.18], "O82": [6.86, 3.97, 3.11], "O83": [3.91, 4.5, 0.41], "O84": [5.89, 0.49, 10.49], "O85": [5.64, 8.46, 2.71], "O86": [5.39, 2.95, 4.89], "O87": [10.1, 4.61, 4.29], "O88": [6.19, 3.38, 10.49], "O89": [7.15, 8.39, 8.21], "O90": [10.33, 7.99, -0.09], "O91": [2.65, 8.36, 9.71], "O92": [4.42, 7.64, 4.81], "O93": [6.98, 9.12, 4.89], "O94": [10.78, 1.75, 8.21], "O95": [1.06, -0.29, 10.27], "O96": [4.49, 5.06, 6.08], "O97": [8.91, 12.51, 9.95], "O98": [8.02, 9.16, -0.31], "O99": [4.52, 5.47, 9.13], "O100": [-0.42, 8.39, 3.39], "O101": [1.52, 6.6, 7.56], "O102": [5.43, 0.21, 3.24], "O103": [2.0, 4.79, 5.6], "O104": [8.94, 3.34, 11.97], "O105": [10.29, 6.02, 2.15], "O106": [8.04, 3.32, 8.59], "O107": [10.03, 7.14, 5.25]}}, "gap_in_hse06_ev": 5.55, "gap_in_r2scan_ev": 4.42, "levels": [{"charges": "+2/+1", "above_valence_edge_in_hse06_ev": 4.27, "below_conduction_edge_in_hse06_ev": 1.28, "above_valence_edge_in_r2scan_ev": 3.46}, {"charges": "+1/0", "above_valence_edge_in_hse06_ev": 4.54, "below_conduction_edge_in_hse06_ev": 1.01, "above_valence_edge_in_r2scan_ev": 3.76}, {"charges": "0/−1", "above_valence_edge_in_hse06_ev": 4.88, "below_conduction_edge_in_hse06_ev": 0.67, "above_valence_edge_in_r2scan_ev": 4.01}, {"charges": "−1/−2", "above_valence_edge_in_hse06_ev": 4.5, "below_conduction_edge_in_hse06_ev": 1.05, "above_valence_edge_in_r2scan_ev": 3.74}, {"charges": "0/−2", "above_valence_edge_in_hse06_ev": 4.69, "below_conduction_edge_in_hse06_ev": 0.86, "above_valence_edge_in_r2scan_ev": 3.88}], "vertical_levels": [{"from_charge": "+2", "to_charge": "+1", "above_valence_edge_in_hse06_ev": 5.25, "below_conduction_edge_in_hse06_ev": 0.3}, {"from_charge": "+1", "to_charge": "+2", "above_valence_edge_in_hse06_ev": 2.99, "below_conduction_edge_in_hse06_ev": 2.56}, {"from_charge": "+1", "to_charge": "0", "above_valence_edge_in_hse06_ev": 5.29, "below_conduction_edge_in_hse06_ev": 0.26}, {"from_charge": "0", "to_charge": "+1", "above_valence_edge_in_hse06_ev": 3.57, "below_conduction_edge_in_hse06_ev": 1.98}, {"from_charge": "−1", "to_charge": "0", "above_valence_edge_in_hse06_ev": 3.96, "below_conduction_edge_in_hse06_ev": 1.59}, {"from_charge": "−1", "to_charge": "−2", "above_valence_edge_in_hse06_ev": 5.67, "below_conduction_edge_in_hse06_ev": -0.12, "notes_on_hse06": ["Here it lies within the conduction band."]}, {"from_charge": "−2", "to_charge": "−1", "above_valence_edge_in_hse06_ev": 3.65, "below_conduction_edge_in_hse06_ev": 1.9}], "u_by_charge_in_hse06_ev": {"+1": 0.27, "0": 0.34, "−1": -0.37}, "neutral_formation_energy_as_first_relaxed_in_hse06_ev": 5.92, "neutral_formation_energy_as_first_relaxed_in_r2scan_ev": 6.12, "states_in_hse06": [{"charge": "+2", "unpaired_electrons": 0, "lowest_of_the_charges_tried_at_fermi_levels": "below 4.27 eV", "formation_energy_in_hse06_ev": -2.93, "formation_energy_in_r2scan_ev": -1.1, "correction_included_in_hse06_ev": 0.2, "O_atoms_that_moved_over_1.2_angstrom_and_may_have_moved_the_defect": 2, "unpaired_electrons_tried_in_either_method": [0], "starts": {"HSE06": 1, "r²SCAN": 9}, "largest_force_ev_per_angstrom": 0.021, "relaxed_positions_of_atoms_that_moved_over_0.15_angstrom": {"Hf3": [5.15, 9.99, 4.18], "Hf9": [3.91, 7.2, 2.64], "Hf13": [2.95, 9.16, 7.74], "Hf16": [0.69, 4.89, 8.62], "Hf23": [2.78, 6.39, 6.07], "O47": [2.24, 6.63, 3.97], "O52": [3.67, 10.28, 5.9], "O55": [5.6, 0.26, 5.74], "O56": [1.81, 4.71, 1.79], "O62": [4.18, 7.53, 7.08], "O77": [4.9, 5.56, 3.3], "O78": [4.65, 9.95, 8.37], "O81": [1.16, 9.59, 2.02], "O91": [2.66, 8.25, 9.44], "O92": [3.41, 8.96, 3.59], "O96": [4.39, 5.06, 5.92], "O101": [1.44, 6.41, 7.55], "O103": [1.9, 4.6, 5.63]}}, {"charge": "+1", "unpaired_electrons": 1, "carriers": "on or beside the defect", "lowest_of_the_charges_tried_at_fermi_levels": "above 4.27 eV and below 4.54 eV", "formation_energy_in_hse06_ev": 1.34, "formation_energy_in_r2scan_ev": 2.36, "correction_included_in_hse06_ev": 0.02, "O_atoms_that_moved_over_1.2_angstrom_and_may_have_moved_the_defect": 2, "atoms_with_most_spin": [{"atom": "Hf9", "spin": 0.25, "from_where_the_vacancy_was_made_angstrom": 3.8, "bonds": "O at 2.05, O at 2.05, O at 2.10, O at 2.11, O at 2.14, O at 2.21 Å"}, {"atom": "Hf23", "spin": 0.23, "from_where_the_vacancy_was_made_angstrom": 5.5, "bonds": "O at 2.06, O at 2.09, O at 2.09, O at 2.10, O at 2.13, O at 2.21 Å"}], "unpaired_electrons_tried_in_either_method": [1], "starts": {"HSE06": 1, "r²SCAN": 16}, "largest_force_ev_per_angstrom": 0.047, "relaxed_positions_of_atoms_that_moved_over_0.15_angstrom": {"Hf3": [5.13, 9.96, 4.2], "Hf13": [2.95, 9.13, 7.8], "Hf23": [2.89, 6.46, 5.97], "O52": [3.68, 10.26, 5.92], "O55": [5.59, 0.26, 5.75], "O62": [4.18, 7.54, 7.2], "O81": [1.12, 9.57, 1.96], "O91": [2.68, 8.28, 9.53], "O92": [3.37, 9.13, 3.41]}}, {"charge": "0", "unpaired_electrons": 0, "carriers": "on or beside the defect", "lowest_of_the_charges_tried_at_fermi_levels": "above 4.54 eV and below 4.69 eV", "formation_energy_in_hse06_ev": 5.88, "formation_energy_in_r2scan_ev": 6.12, "O_atoms_that_moved_over_1.2_angstrom_and_may_have_moved_the_defect": 2, "unpaired_electrons_tried_in_either_method": [0, 2], "starts": {"HSE06": 2, "r²SCAN": 22}, "largest_force_ev_per_angstrom": 0.019, "relaxed_positions_of_atoms_that_moved_over_0.15_angstrom": {"Hf3": [5.1, 9.89, 4.23], "O62": [4.17, 7.54, 7.26], "O81": [1.11, 9.54, 1.91], "O92": [3.37, 9.2, 3.32]}}, {"charge": "−1", "unpaired_electrons": 1, "carriers": "on or beside the defect", "formation_energy_in_hse06_ev": 10.76, "formation_energy_in_r2scan_ev": 10.13, "correction_included_in_hse06_ev": 0.1, "atoms_with_most_spin": [{"atom": "Hf24", "spin": 0.17, "from_where_the_vacancy_was_made_angstrom": 2.2, "bonds": "O at 2.01, O at 2.02, O at 2.06, O at 2.23, O at 2.24, O at 2.74 Å"}, {"atom": "Hf8", "spin": 0.15, "from_where_the_vacancy_was_made_angstrom": 2.1, "bonds": "O at 2.04, O at 2.06, O at 2.06, O at 2.08, O at 2.19, O at 2.58 Å"}, {"atom": "Hf7", "spin": 0.14, "from_where_the_vacancy_was_made_angstrom": 3.3, "bonds": "O at 2.04, O at 2.06, O at 2.06, O at 2.13, O at 2.14, O at 2.25 Å"}, {"atom": "Hf33", "spin": 0.12, "from_where_the_vacancy_was_made_angstrom": 1.6, "bonds": "O at 1.99, O at 2.06, O at 2.18, O at 2.19, O at 2.26 Å"}], "unpaired_electrons_tried_in_either_method": [1], "starts": {"HSE06": 1, "r²SCAN": 24}, "largest_force_ev_per_angstrom": 0.029, "relaxed_positions_of_atoms_that_moved_over_0.15_angstrom": {"Hf2": [6.42, 8.34, 1.0], "Hf3": [4.85, 9.94, 4.16], "Hf6": [10.06, -0.1, 9.37], "Hf7": [9.93, 0.79, 3.93], "Hf8": [9.8, 9.38, 1.52], "Hf9": [3.88, 7.11, 2.72], "Hf15": [8.82, 4.48, 2.66], "Hf17": [2.83, 3.14, 1.48], "Hf20": [5.0, 0.9, 1.13], "Hf26": [1.28, 0.48, 6.72], "Hf27": [8.85, 7.58, 9.53], "Hf29": [8.48, 8.09, 4.2], "Hf33": [1.34, -0.3, 1.65], "O37": [5.57, 10.08, 0.43], "O48": [0.93, 9.96, 7.67], "O56": [2.13, 5.03, 1.99], "O57": [1.29, 3.12, 0.21], "O59": [2.62, 7.39, 1.11], "O61": [8.03, 8.31, 2.24], "O62": [4.17, 7.55, 7.27], "O67": [9.85, 9.17, 8.7], "O69": [10.43, 10.84, 0.2], "O70": [2.94, 1.0, 1.63], "O76": [9.17, 9.38, 5.85], "O78": [4.64, 9.96, 8.35], "O79": [1.7, 8.3, 6.02], "O80": [0.87, 10.52, 4.98], "O81": [2.93, 9.96, 2.96], "O83": [4.0, 4.6, 0.32], "O85": [5.26, 8.62, 2.61], "O90": [10.29, 7.93, 0.11], "O92": [3.95, 8.01, 4.59], "O93": [6.83, 9.19, 4.79], "O95": [1.03, -0.02, 10.62], "O96": [4.46, 5.1, 5.91], "O97": [8.89, 12.19, 9.98], "O100": [-0.5, 8.37, 3.6], "O102": [5.31, 0.31, 3.17], "O104": [8.94, 3.2, 11.9], "O105": [10.38, 5.72, 2.05], "O106": [8.18, 3.23, 8.69]}}, {"charge": "−2", "unpaired_electrons": 0, "carriers": "on or beside the defect", "lowest_of_the_charges_tried_at_fermi_levels": "above 4.69 eV", "formation_energy_in_hse06_ev": 15.26, "formation_energy_in_r2scan_ev": 13.87, "correction_included_in_hse06_ev": 0.38, "unpaired_electrons_tried_in_either_method": [0], "starts": {"HSE06": 1, "r²SCAN": 25}, "largest_force_ev_per_angstrom": 0.032, "relaxed_positions_of_atoms_that_moved_over_0.15_angstrom": {"Hf2": [6.46, 8.32, 0.98], "Hf3": [4.85, 9.92, 4.2], "Hf6": [10.13, -0.18, 9.42], "Hf7": [9.87, 0.55, 3.88], "Hf8": [9.78, 9.35, 1.48], "Hf15": [8.85, 4.46, 2.65], "Hf16": [0.74, 5.03, 8.71], "Hf17": [2.8, 3.12, 1.47], "Hf20": [5.01, 0.89, 1.15], "Hf22": [0.9, 6.46, 1.03], "Hf24": [1.35, 8.8, 3.75], "Hf29": [8.44, 8.15, 4.22], "Hf33": [1.37, -0.34, 1.63], "O42": [7.92, 0.71, 4.89], "O43": [8.9, 11.09, 2.15], "O44": [10.44, 1.8, 5.59], "O50": [7.62, 5.44, 1.15], "O56": [2.03, 4.95, 1.95], "O57": [1.22, 2.86, 0.29], "O59": [2.77, 7.44, 1.19], "O61": [8.09, 8.26, 2.23], "O67": [9.88, 9.13, 8.69], "O68": [1.66, 5.87, 10.29], "O69": [10.51, 10.76, 0.14], "O70": [2.96, 0.95, 1.68], "O73": [9.91, 5.38, 9.91], "O75": [8.34, 0.88, 7.57], "O76": [9.04, 9.3, 6.03], "O80": [1.11, 10.58, 4.76], "O81": [2.93, 9.73, 2.89], "O83": [3.97, 4.62, 0.33], "O85": [5.37, 8.63, 2.64], "O90": [10.17, 7.93, 0.02], "O92": [4.11, 7.94, 4.67], "O93": [6.79, 9.18, 4.81], "O95": [1.13, -0.12, 10.58], "O97": [8.92, 12.11, 9.93], "O100": [-0.76, 9.01, 3.86], "O102": [5.32, 0.3, 3.17], "O105": [10.36, 5.82, 2.13], "O106": [8.17, 3.24, 8.73]}}]}